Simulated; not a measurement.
{"formula": "Pd2Ag13", "space_group": "P-1", "property": "orbital make-up of the electronic states", "method": {"name": "r²SCAN, with Löwdin's projections of the states", "program": "our DFT code", "known_error": "In our tests on 61 crystals, our DFT code and VASP agreed within 0.05 eV on a centre and 1 point on a share nine times in ten, but another choice of orbitals often changes a share by 10 to 60% of itself, and typically moves a centre by 0.1 eV, or by 0.3 for an early metal's d and 0.7 for a metal's p."}, "notes": ["Our DFT code projects the states on free atoms' orbitals, made orthogonal by Löwdin's method, and our own script averages over energy, so counts and shares are approximate.", "A shell's centre is the mean energy of the middle 80% of its filled states, over all its element's atoms, and its marks are the means around their 10% and 90% points. Its count includes its share of the bonds, so a formally empty shell has one too.", "Energies are from the Fermi level, and states are counted down to −12 eV. A shell may have gaps between its marks, so its centre is a mean and needn't be a level. Weight in a distant band can pull a mark far out, and the centre too.", "Densities of states are of both spins, and are converged to about 5%, except beside narrow peaks and in dips. Those at the Fermi level are averaged over about 0.1 eV, so beside a steep edge they take in its tail."], "caution": "Some of these results are doubtful; see the notes after them.", "structure": {"cell": {"a": 4.984, "b": 7.043, "c": 7.647, "alpha": 71.9, "beta": 84.01, "gamma": 90.22}, "sites": [["Pd", "2i", 0.0671, 0.1328, 0.6006], ["Ag", "1a", 0, 0, 0], ["Ag", "2i", 0.133, 0.2621, 0.2055], ["Ag", "2i", 0.1993, 0.3978, 0.7999], ["Ag", "2i", 0.2642, 0.5316, 0.4011], ["Ag", "2i", 0.3326, 0.6654, 0.9989], ["Ag", "2i", 0.3965, 0.8022, 0.597], ["Ag", "2i", 0.4663, 0.9318, 0.2018]], "relaxed_in": "r²SCAN", "starting_structure": "a calculated one from the Alexandria database"}, "values": {"filled_shells": {"Pd 4d": {"electrons_per_atom": 9.6, "centre_eV": -2.16, "lower_mark_eV": -4.6, "upper_mark_eV": -1.2}, "Ag 4d": {"electrons_per_atom": 9.9, "centre_eV": -4.71, "lower_mark_eV": -6.1, "upper_mark_eV": -3.2}}, "states_at_the_fermi_level_per_eV_per_atom": 0.26, "mean_states_per_eV_per_atom_in_ranges_from_the_fermi_level": {"−1.5 to 0 eV": 0.39, "−0.3 to 0 eV": 0.25, "0 to 0.3 eV": 0.27, "0 to 1.5 eV": 0.26}, "shares_at_the_fermi_level_percent": {"Pd 4d": 13, "Ag 4d": 12, "the rest": 74}, "states_at_the_fermi_level_per_eV_per_atom_of_its_element": {"Pd 4d": 0.26, "Ag 4d": 0.037}}, "ground_state": {"method": "r²SCAN", "program": "our DFT code", "energy_above_hull_meV_per_atom": 3, "magnetic_order": "none"}, "notes_on_the_results": {"notes": ["Within 1.5 eV of the Fermi level the density of states, per eV and atom and averaged over about 0.1 eV, is highest (1.04) at the lower end of that range. Within 1.5 eV of the Fermi level it is lowest (0.24) at +1.15 eV.", "The rest of the states lies in shells that aren't named, such as most elements' outer s, or in no orbital, as between the atoms. At the Fermi level it is so large that the named shells are a poor description. Most metals' empty p shells aren't projected on, so their neighbours' counts and shares take in part of that weight."]}, "run_times": {"this_property": ["Our DFT code, r²SCAN single point with density of states (15 atoms, 210 k-points, 1,170-point k-mesh for the density of states): 2.6 min on 16 vCPUs (Intel Xeon)."]}}